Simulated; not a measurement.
{"formula": "InSb", "space_group": "P6_3mc", "property": "point defect", "of": {"defect": "Sn on In's site"}, "method": {"name": "HSE06 supercell at one k-point, with the atoms held where r²SCAN+rVV10 left them after a search in PBEsol, and corrected for its size", "program": "VASP 6.6.1, with our DFT code for the band gap and the permittivities, and pydefect 0.10.1 for the correction", "known_error": "Twenty donors' levels were 0.13 eV from measured ones on average, but the eight deeper than 0.1 eV were 0.3 off and the worst 1.2."}, "notes": ["A shallow level's depth isn't the hybrid's own, since the model takes its mass and permittivity from the study in r²SCAN.", "The remaining notes are on the crystal's structure and ground state.", "A real form can lie above another if it is made at high pressure or temperature. DFT can also misrank two forms, as r²SCAN puts rutile above anatase, and hcp Co above bcc.", "With spin–orbit coupling a gap in r²SCAN+rVV10 is usually too narrow, so it needn't be nearer the real one than the gap without."], "caution": "Some of these results are doubtful; see the notes after them.", "structure": {"cell": {"a": 4.597, "c": 7.575}, "sites": [["In", "2b", "1/3", "2/3", 0], ["Sb", "2b", "1/3", "2/3", 0.3737]], "relaxed_in": "r²SCAN+rVV10", "starting_structure": "a calculated one from the Materials Project"}, "values": {"host_band_gap_eV": 0.37, "stable_charges": [1, 0], "transition_levels": [{"charges": "+1/0", "above_valence_band_eV": 0.37, "below_conduction_band_eV": 0.0, "kind": "shallow donor"}]}, "ground_state": {"method": "r²SCAN+rVV10", "program": "our DFT code", "energy_above_hull_meV_per_atom": 9, "magnetic_order": "none"}, "notes_on_the_results": {"notes": ["Charges from +1 to −1 were calculated, in a supercell of 48 atoms whose images lie 11.9 Å apart. There, at one mean-value k-point, away from Γ, VASP relaxed ten defect structures with PBEsol, and then, with r²SCAN+rVV10, the best at each charge that the defect held. A relaxation stops, often at its first step in the second functional, once it is predicted to gain under 4 meV more in the first or 8 meV in the second, and that gain is counted. One that runs out of steps may have up to 50 meV left. The size correction (after Kumagai and Oba) uses a static permittivity of 14.0 to 15.3 by axis, from our DFT code's perturbation theory with r²SCAN. That functional gives this crystal a direct gap of only 0.14 eV, so the permittivity is a rough one, from a coarse k-mesh that avoids the points of high symmetry.", "VASP then ran HSE06 on two of the defect's structures and on the perfect cell, with the atoms held. Those are the states that were stable in r²SCAN or might become so, and the hybrid hasn't tested any other charge. The valence-band top is the perfect cell's highest level, moved by r²SCAN's step from its k-point to the true top, and the gap of 0.4 eV is HSE06's by our DFT code. Spin–orbit coupling is left out, and may narrow that gap by up to a few tenths of an eV.", "As the Fermi level rises through the gap, the defect's charge goes from +1 to 0. (+1/0) is shallow: no deeper state of its electron was found, and a hydrogen-like model with a calculated band mass of 0.047 free-electron masses binds it by under 0.01 eV. No negative state was found to be stable in the gap.", "Counting from the valence-band top, the study from r²SCAN+rVV10's energies, in the same gap, has (+1/0) shallow, under 0.01 eV from the conduction-band bottom by a hydrogen-like model.", "At a charge of +1, it has 4 Sb at 2.84 Å, where In had 4 Sb at 2.82 Å.", "With so narrow a gap in r²SCAN the bands are far from parabolic, so the band mass is rough, and so is a shallow level's depth. Only the nearest neighbours are listed, so longer bonds may be left out.", "The remaining notes are on the crystal's structure and ground state.", "The crystal lies 9 meV per atom above another structure of this formula, a measured one (COD 9008853) in space group F-43m.", "In r²SCAN+rVV10, a gap as narrow as this crystal's is often half the real one, or less."]}, "run_times": {"this_property": ["Our DFT code, r²SCAN single point, 2 runs (4 atoms): 12 s (75 k-points) and 14 s (320 k-points) on 4 vCPUs (Intel Xeon).", "Our DFT code, r²SCAN single point with band energies, 3 runs (4 atoms, 196 k-points): from 5 s (bands at 4 k-points) to 25 s (bands at 90 k-points) on 4 vCPUs, summing to 43 s.", "Our DFT code, HSE06 single point (4 atoms, 144 k-points): 15 s on 16 vCPUs (AMD EPYC).", "Our DFT code, HSE06 single point with band energies, 2 runs (4 atoms, 144 k-points, bands at 3 k-points): 29 to 39 s each on 16 vCPUs.", "Our DFT code, r²SCAN DFPT permittivity and Born charges with their ground state (4 atoms, 75 k-points): 98 s on 4 vCPUs (AMD EPYC).", "Our DFT code, r²SCAN DFPT Γ-point phonons with their ground state (4 atoms, 75 k-points): 3.7 min on 4 vCPUs (AMD EPYC).", "pydefect, finite-size charge corrections, 10 runs: 2 to 3 s each on 4 vCPUs, summing to 22 s.", "Its runs, timed or not, include those on the perfect crystal, and the semilocal search for the defect's structures."]}}